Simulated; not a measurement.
{"formula": "SrMnNb2N4", "space_group": "Cmcm", "property": "electric field gradients and quadrupole couplings", "method": {"name": "r²SCAN", "program": "dft", "known_error": "In our tests on 74 crystals, none a known magnet or with a U, 83 quadrupole couplings lay typically 10% from the measured ones, but small ones can be far off, and in four salts with nearly degenerate d orbitals Fe's Mössbauer splittings were mostly 1.6 to 3 times too large."}, "notes": ["The gradients are for atoms at rest. Vzz is the tensor's principal value of largest size. A coupling is the size of eQVzz/h, for the isotope's tabulated quadrupole moment Q (Stone, IAEA, INDC(NDS)-0833, 2021). A site's number counts its element's sites in the structure's order.", "The gradients are those of the magnetic state, whose order, uneven filling of the orbitals or slight distortion can give a site a gradient or an asymmetry that the structure's symmetry forbids. Where it makes a site's atoms differ, the largest is given. An NQR line leaves out the hyperfine field of that order, which would split it.", "The remaining notes are on the crystal's structure and ground state.", "r²SCAN can give a metal moments that are too large, or that the real one lacks, and can choose the wrong order."], "caution": "Some of these results are doubtful; see the notes after them.", "values": {"sites": {"Sr": {"Vzz_1e21_V_per_m2": -5.54, "asymmetry": 0.53, "isotope": "87Sr", "quadrupole_coupling_size_MHz": 40.9, "highest_NQR_line_MHz": 6.65}, "Mn": {"Vzz_1e21_V_per_m2": -2.95, "asymmetry": 0.18, "isotope": "55Mn", "quadrupole_coupling_size_MHz": 23.6, "highest_NQR_line_MHz": 7.02}, "Nb": {"Vzz_1e21_V_per_m2": -6.24, "asymmetry": 0.19, "Vzz_axis": "towards a neighbouring N", "isotope": "93Nb", "quadrupole_coupling_size_MHz": 48.3, "highest_NQR_line_MHz": 8.03}, "N1": {"Vzz_1e21_V_per_m2": 1.78, "asymmetry": 0.42, "isotope": "14N", "quadrupole_coupling_size_MHz": 0.878, "highest_NQR_line_MHz": 0.752}, "N2": {"Vzz_1e21_V_per_m2": -1.41, "asymmetry": 0.58, "isotope": "14N", "quadrupole_coupling_size_MHz": 0.698, "highest_NQR_line_MHz": 0.625}, "N3": {"Vzz_1e21_V_per_m2": -1.46, "asymmetry": 0.11, "isotope": "14N", "quadrupole_coupling_size_MHz": 0.721, "highest_NQR_line_MHz": 0.559}}}, "structure": {"cell": {"a": 3.204, "b": 10.977, "c": 10.956}, "sites": [["Sr", "4c", 0, 0.0993, 0.25], ["Mn", "4c", 0, 0.8305, 0.25], ["Nb", "8f", 0, 0.3698, 0.0458], ["N", "4a", 0, 0, 0], ["N", "4c", 0, 0.4262, 0.25], ["N", "8f", 0, 0.2698, 0.6077]], "relaxed_in": "r²SCAN", "starting_structure": "a calculated one from the Alexandria database"}, "ground_state": {"method": "r²SCAN", "program": "dft", "energy_above_hull_meV_per_atom": 83, "magnetic_order": "antiferromagnetic"}, "notes_on_the_results": {"notes": ["By Löwdin's projections, Nb's d orbitals hold 3.71 electrons, and dxy + dx²−y² − (dxz + dyz)/2 − dz² is −0.02, with z along the axis of Vzz. These counts move charge from anions to cations, so they compare only between sites with like neighbours, and to about 0.03 electron. A positive imbalance makes Vzz more positive, but uneven p orbitals, which aren't counted, often outweigh it.", "At Sr, Mn, N1, N2 and N3, a coarser mesh of k-points may change the gradient by up to a quarter, or by 0.04 × 10²¹ V/m² where it is small.", "The remaining notes are on the crystal's structure and ground state.", "In its magnetic order, a distortion strains the crystal by up to 0.4% and shifts atoms by up to 0.08 Å, which is averaged out in the structure that is given.", "The ground state's bands, in r²SCAN, touch or overlap only slightly, and that functional can close a real gap."]}, "run_times": {"this_property": ["r²SCAN single point with electric field gradients, 2 runs (32 atoms, spin-polarised): 36 s (252 k-points) and 80 s (144 k-points) on 16 vCPUs.", "r²SCAN single point (32 atoms, 240 k-points, spin-polarised): 2.4 min on 16 vCPUs (Intel Xeon).", "Together these used 70 vCPU-minutes."]}}